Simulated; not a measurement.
{"formula": "Zr3Cr8Al", "space_group": "P1", "property": "Bader charges", "method": {"name": "r²SCAN, with Bader's analysis of the density", "program": "our DFT code", "known_error": "In our tests on over 100 crystals, our DFT code's and VASP's mean charges of an element differed by 0.01 e in the median, and by about 0.3 e at most, in perchlorates, where our DFT code's match a calculation with all the electrons."}, "notes": ["Sites are numbered by element in the order of the structure's list, and are given only where an element's atoms differ by 0.05 e or more.", "A Bader charge is not an oxidation state: in a salt it's usually smaller, and in an alloy it also counts how the atoms share the space.", "Our own script averages the atoms' charges, and gives any maximum of the density on a bond between two like atoms of a non-metal or metalloid to those atoms.", "Electrons between the atoms, as in an electride, count as an atom's unless the density has a maximum there.", "The remaining notes are on the crystal's structure and ground state.", "r²SCAN puts the magnetic metals Cr, Fe and Co too low in energy beside many of their compounds, so one that has been made can seem unstable, most of all where that element is among its competing phases.", "r²SCAN can give a metal moments that are too large, or that the real one lacks, and can choose the wrong order.", "r²SCAN's large moments on Cr made several metals' volumes over 5% too large in our tests."], "caution": "The crystal's structure or ground state is in some doubt; see the notes after the results.", "values": {"mean_charges_e": {"Zr": 1.16, "Cr": -0.43, "Al": -0.02}, "charges_of_unlike_sites_e": {"Cr1": -0.35, "Cr2": -0.36, "Cr3": -0.54, "Cr4": -0.4, "Cr5": -0.47, "Cr6": -0.49, "Cr7": -0.37, "Cr8": -0.49}, "mean_basin_volumes_Å3": {"Zr": 16.0, "Cr": 16.4, "Al": 17.4}}, "structure": {"cell": {"a": 5.192, "b": 5.242, "c": 8.29, "alpha": 90.41, "beta": 90.01, "gamma": 119.52}, "sites": [["Zr", "1a", 0, 0, 0], ["Zr", "1a", 0.0063, 0.0075, 0.6221], ["Zr", "1a", 0.6757, 0.3316, 0.4868], ["Cr", "1a", 0.1611, 0.8401, 0.2996], ["Cr", "1a", 0.1798, 0.3213, 0.3075], ["Cr", "1a", 0.3311, 0.6646, 0.55], ["Cr", "1a", 0.3325, 0.6495, 0.0681], ["Cr", "1a", 0.5114, 0.0162, 0.8122], ["Cr", "1a", 0.527, 0.5291, 0.8114], ["Cr", "1a", 0.6819, 0.8195, 0.3085], ["Cr", "1a", 0.9926, 0.5059, 0.8134], ["Al", "1a", 0.6718, 0.3412, 0.118]], "relaxed_in": "r²SCAN", "starting_structure": "a guess, made by putting other elements into another crystal's structure, and relaxing or resizing it with learned potentials"}, "ground_state": {"method": "r²SCAN", "program": "our DFT code", "energy_above_hull_meV_per_atom": 222, "magnetic_order": "antiferromagnetic"}, "notes_on_the_results": {"notes": ["The remaining notes are on the crystal's structure and ground state.", "The crystal's relaxation began in space group P3m1 with 12 atoms in the primitive cell, and didn't keep that symmetry.", "A non-collinear magnetic order, of which none was calculated, is likely to be lower."]}, "run_times": {"this_property": ["Our DFT code, r²SCAN single point with Bader charges (24 atoms, 300 k-points, spin-polarised): 6.1 min on 16 vCPUs (AMD EPYC)."]}}